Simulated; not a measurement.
{"formula": "Fe4Rh", "space_group": "R-3m", "property": "optical response and colour of a metal", "method": {"name": "r²SCAN", "program": "dft", "known_error": "In our tests on 21 metals, its reflectance near 633 nm missed the measured one by 4 percentage points in the median, but by 19 to 28 in copper, TiN and AuAl₂, and in an earlier test by 38 in VN."}, "notes": ["The spectrum is that of independent particles, without local fields or spin–orbit coupling. The free electrons' damping isn't calculated, but taken as 0.1 eV. The transitions between bands are smeared by 0.1 eV, and their lifetimes, which would smooth peaks and dips, are left out.", "A reflectance is a flat surface's at normal incidence, and the colour is that of its mirror reflection in daylight. They and ε are means over polarisations. The film is free-standing and has that mean ε, and the sunlight is AM1.5G. The sphere is far smaller than the wavelength, and a value for a range is a mean over photon energy. The dip is the lowest clear local minimum from 390 to 750 nm, and its place is only rough.", "These are the figures of the magnetic order that is given, and can change much with that order. The plasma energy and colour can be far off if the moments are false.", "The lowest plasmon is taken as the first energy at which ε₁ rises through zero with an ε₂ under 2, or under 5 if that zero is sharp. The strongest peak of energy loss can lie far higher. Over 8 eV ε₁ often grazes zero, so the plasmon can be many eV wide, and another zero could have counted. Its energy hasn't been tested against measurement.", "The remaining notes are on the crystal's structure and ground state.", "Another structure of this formula, one from Alexandria in space group I4/m, lies 6 meV per atom below the crystal.", "r²SCAN puts the magnetic metals Cr, Fe and Co too low in energy beside many of their compounds, so one that has been made can seem unstable, most of all where that element is among its competing phases.", "r²SCAN can give a metal moments that are too large, or that the real one lacks, and can choose the wrong order."], "caution": "The crystal's structure or ground state is in some doubt; see the notes after the results.", "structure": {"cell": {"a": 4.113, "c": 12.735}, "sites": [["Fe", "6c", 0, 0, 0.1991], ["Fe", "6c", 0, 0, 0.4027], ["Rh", "3a", 0, 0, 0]], "relaxed_in": "r²SCAN", "starting_structure": "a calculated one from the Alexandria database"}, "values": {"unscreened_plasma_energy_of_free_electrons_eV": 5.56, "least_unscreened_plasma_energy_over_polarisations_eV": 5.48, "polarisation_of_plasmon_and_onset": "none, as they are those of the mean ε", "lowest_plasmon_eV": 8.82, "interband_onset_eV": null, "reflectance_percent": {"450 nm": 49, "550 nm": 56, "633 nm": 59, "650 nm": 60}, "permittivity_at_633_nm": {"ε1": -4.7, "ε2": 22}, "dip_in_reflectance": {"wavelength_nm": 470, "reflectance_percent": 49}, "interband_ε2": {"0.5 eV": 45, "0.75 eV": 38, "1 eV": 35, "1.25 eV": 28, "1.5 eV": 27, "2 eV": 21, "3 eV": 18, "5 eV": 6.7}, "plasmonic_quality_−ε1/ε2_at_633_nm": 0.22, "colour_CIELAB": {"L*": 80, "a*": 1, "b*": 6, "C*": 6}, "sunlight_absorbed_by_an_opaque_piece_percent": 38, "daylight_through_a_10_nm_film_percent": 23, "width_of_hyperbolic_range_eV": 0.0, "absorption_of_a_small_sphere_in_water_um2_per_um3": {"400 to 700 nm": 14, "700 to 1350 nm": 4.8}, "mean_interband_ε2_from_800_to_2500_nm": 34}, "ground_state": {"method": "r²SCAN", "program": "dft", "energy_above_hull_meV_per_atom": 13, "magnetic_order": "ferromagnetic"}, "notes_on_the_results": {"notes": ["The free electrons' plasma energy is 5.56 eV (5.6 across c and 5.5 along c). The mean ε₁ first rises through zero at 2.56 eV, but with an ε₂ of 15 that is too damped to count as a plasmon. The lowest zero that is sharp, or has little loss, is the plasmon at 8.82 eV.", "Up to 8 eV, the mean ε₂ of the transitions between bands has a local peak of 19 at 3.3 eV. It is already over 1 at 0.3 eV, the lowest energy that is looked at, so no onset is given. A clear window, in which it stays under 1 just above the plasmon, is looked for only where the plasmon lies under 5 eV.", "At 633 nm, depending on the polarisation, it reflects 60% across c and 57% along c, a contrast of 3 points.", "The absorption of a small sphere of it in water has no strong, clear peak between 0.5 and 5 eV, but rises to 79 μm² per μm³ by 5 eV. The sphere's plasmon needs ε₁ near −3.5 and a small ε₂.", "From 7.70 eV to 7.77 eV, ε₁ is negative for one polarisation and positive for another. But to count as hyperbolic it has to be larger in size than ε₂ in both, and no such range is 0.05 eV wide. Within that stretch it comes nearest at 7.72 eV, where ε is 0.07 + 3.2i across c and −0.07 + 3.0i along c.", "The remaining notes are on the crystal's structure and ground state.", "The ground state leaves out spin–orbit coupling, which is strong on Rh, and can change or remove the moments, and with them the order and any gap."]}, "run_times": {"this_property": ["r²SCAN single point with independent-particle optics (5 atoms, 1,600 k-points, 94 bands, k·p interpolation between the k-points, spin-polarised): 3.9 min on 4 vCPUs (Intel Xeon)."]}}